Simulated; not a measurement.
{"material": "amorphous SiO₂/largely crystalline HfO₂ with an oxide layer of 50% Bi and 50% Ca", "family": "dipole layers between amorphous silica and largely crystalline hafnia", "design": {"dopant": "Ca", "codopant": "Bi", "share": 50}, "added_cations_1e14_per_cm2": {"Bi": 3.63, "Ca": 3.63}, "method": "Learned potentials made this structure. NEP89 quenched the two films, and PET-MAD relaxed them, and then, with every mass set to 25 u, melted the middle of the stack at 5000 K, held it at 3200 K for 4.5 ps, cooled it to 1400 K in 9 ps and then to 100 K, and relaxed it. r²SCAN at 500 eV (PAW, Γ point, dipole correction) then relaxed it for up to 12 steps, towards 0.12 eV/Å. Atoms tagged 0 stayed where the potentials put them, and those tagged 2 moved as one body. The undoped stacks' and crystalline oxides' values were calculated beforehand in the DFT code, with the same PAW files. A threshold shift is the vacuum step of a blank, which is the same stack with a layer of HfO₂, less this stack's.", "check_against_measurements": "This method missed its check: for six elements, differences between mean shifts were 0.32 V off, where 0.25 was allowed and predicting no change gives 0.44. That supports a large change's direction, and not its size. The other quantities are unchecked. No measured shift was compared for Bi. No measured shift was compared for Ca.", "limits": "There is no silicon channel, gate metal or fixed charge, and the layer was put at the interface by hand. The potentials have no explicit long-range electrostatics. PET-MAD's energies favour large dipoles more than r²SCAN's do, so it probably exaggerates differences between layers. The slab's free faces can set its gap. The melt's height is fixed by an assumed volume for each oxide, which the added thickness mostly repeats.", "note": "This is one small glass. Its step scatters from glass to glass by 0.6 to 1.2 V, depending on the layer, so only the mean of many is a prediction. A state's shares are as the DFT code divides it among the atoms, and another division would give other shares.", "zero_of_the_shifts": "The blank only adds HfO₂ to HfO₂, which should shift nothing, yet its vacuum step lies 0.26 ± 0.05 V from that of the stack with no layer, for an unknown cause. So the zero of these shifts is unsure by about that much, and those from the blank were mostly more negative than the measured ones.", "threshold_shift_of_all_cells_V": {"mean": -0.897, "standard_error": 0.081, "cells": 127, "mean_from_the_stack_with_no_layer": -0.626}, "r2SCAN": {"vacuum_step_hafnia_less_silica_eV": -1.057, "slab_gap_eV": 4.145, "highest_filled_state_shares": {"O": 0.95, "Si": 0.01, "Hf": 0.0, "Ca": 0.02, "Bi": 0.02}, "lowest_empty_state_shares": {"O": 0.4, "Si": 0.0, "Hf": 0.59, "Ca": 0.0, "Bi": 0.0}, "threshold_shift_V": -0.734, "largest_force_left_eV_per_angstrom": 0.11, "dopants": {"Bi": {"effective_coordination_number": 3.24, "oxygen_bond_angstrom": 2.143, "share_of_its_oxygens_on_Si": 0.38, "share_of_its_oxygens_on_Hf": 0.38}, "Ca": {"effective_coordination_number": 4.64, "oxygen_bond_angstrom": 2.321, "share_of_its_oxygens_on_Si": 0.31, "share_of_its_oxygens_on_Hf": 0.5}}, "Si_O_Si_bridges": 43, "oxygens_on_one_Si": 10, "O_O_bonds": 0}, "structure_from_the_learned_potentials": {"cell_angstrom": [10.5, 10.5, 29.0], "elements": "O O Si O Si O Si O O O O Si O Si O O Si O O O O O O Si O O O O Si O O O Si Si Si O O Si O O Si O Si O O Si Si O O Si O Si Si O Si Si O O O O O O O O O O O Si O O Si Si Hf O O Hf O Hf Hf O O O O O O Hf O Hf O O O O O Hf Hf O Hf Hf O O Hf Hf O O Hf Hf Hf O O Hf O Hf O O O O O O Hf Hf O O O Hf O Hf O O O O O O O O O O O O Hf O O O Hf Hf O O O Ca Ca Ca Bi Ca O Bi O O O Bi O O O Bi", "tags": "111000110001001010101111110011110111101001001100010100001011100110110101222222112212222211212222122111211211212111222212121211211121111121121121111111111111111111", "positions_angstrom": [[7.043, 3.215, 10.597], [3.802, 7.116, 8.904], [1.397, 5.583, 10.431], [10.055, 2.446, 8.939], [4.059, 4.326, 5.989], [10.076, 6.903, 7.781], [2.675, 5.046, 13.029], [7.516, 0.911, 12.087], [9.13, 8.247, 5.903], [6.52, 6.773, 7.744], [8.006, 0.011, 5.835], [4.058, 8.34, 10.015], [5.602, 4.932, 5.924], [1.937, 6.441, 5.682], [1.156, 7.069, 9.723], [5.473, 0.71, 6.572], [9.992, 7.62, 16.875], [7.048, 4.171, 7.976], [6.285, 9.105, 18.019], [9.766, 10.467, 7.688], [9.003, 0.254, 10.113], [5.7, 8.279, 9.955], [3.45, 9.856, 9.609], [3.128, 0.973, 9.449], [5.22, 4.973, 9.562], [9.696, 6.968, 11.667], [3.003, 5.303, 5.143], [2.064, 6.485, 7.307], [8.478, 10.197, 11.562], [6.922, 6.28, 13.88], [2.696, 4.941, 9.775], [3.427, 6.072, 13.961], [3.913, 1.186, 6.416], [8.317, 7.255, 10.906], [6.78, 4.54, 9.662], [2.804, 1.774, 12.73], [1.099, 8.545, 14.101], [9.46, 9.825, 6.198], [7.484, 5.8, 10.57], [7.665, 1.368, 8.029], [1.809, 9.397, 5.939], [8.288, 7.823, 9.384], [6.841, 5.403, 6.921], [6.835, 9.361, 7.948], [7.733, 8.695, 11.625], [0.53, 2.712, 10.229], [6.793, 7.977, 8.803], [0.389, 10.054, 5.414], [3.007, 0.001, 5.706], [4.002, 2.532, 11.893], [3.948, 2.685, 5.697], [3.855, 5.453, 8.813], [1.074, 7.456, 8.142], [0.328, 6.162, 5.376], [9.141, 1.09, 8.704], [9.542, 6.713, 6.254], [0.773, 1.56, 14.392], [3.537, 4.511, 7.47], [4.127, 1.868, 10.398], [3.671, 4.12, 12.076], [0.385, 4.353, 10.2], [3.166, 1.264, 7.861], [1.465, 8.93, 7.502], [0.319, 2.442, 11.838], [3.574, 8.025, 11.49], [2.218, 7.992, 5.177], [9.756, 9.984, 12.543], [7.015, 2.491, 12.101], [8.254, 5.712, 6.141], [1.697, 1.603, 9.917], [6.946, 0.243, 7.078], [1.3, 2.392, 13.154], [9.829, 8.768, 23.419], [2.826, 2.271, 21.85], [8.074, 4.675, 23.846], [8.078, 0.86, 22.331], [9.824, 2.273, 21.848], [4.576, 0.86, 22.334], [4.584, 5.069, 18.649], [8.085, 1.136, 20.143], [2.826, 7.518, 21.834], [1.077, 9.912, 23.851], [2.894, 9.117, 18.144], [8.081, 9.917, 23.852], [9.828, 4.991, 22.031], [6.328, 8.769, 23.423], [6.326, 10.245, 22.042], [1.079, 6.106, 22.314], [9.858, 1.04, 18.228], [1.674, 3.915, 13.706], [4.574, 9.916, 23.857], [2.955, 6.362, 18.293], [9.832, 7.519, 21.831], [2.828, 3.524, 23.432], [6.327, 3.527, 23.427], [8.075, 2.231, 23.803], [2.822, 2.481, 19.738], [9.826, 3.525, 23.43], [9.829, 10.245, 22.035], [8.107, 8.946, 19.776], [4.61, 10.372, 18.394], [7.996, 4.998, 18.239], [4.579, 2.229, 23.807], [4.536, 3.647, 20.061], [6.345, 7.777, 19.665], [1.078, 0.86, 22.33], [9.837, 2.501, 19.682], [0.991, 6.344, 20.092], [1.077, 7.47, 23.79], [9.742, 7.761, 19.788], [1.078, 4.669, 23.847], [1.179, 5.064, 18.528], [6.198, 3.887, 18.165], [2.708, 1.174, 18.19], [6.327, 4.992, 22.026], [8.08, 7.476, 23.785], [6.323, 2.271, 21.847], [2.829, 4.989, 22.033], [2.875, 7.792, 19.712], [8.078, 6.109, 22.312], [9.96, 4.008, 18.144], [4.579, 4.673, 23.848], [8.077, 6.372, 20.13], [2.827, 8.767, 23.422], [1.09, 1.12, 20.178], [7.996, 10.441, 18.273], [1.073, 2.226, 23.804], [4.64, 6.371, 20.209], [4.618, 8.886, 19.929], [1.314, 10.099, 16.346], [6.329, 7.522, 21.833], [5.626, 8.778, 14.682], [0.998, 7.058, 16.648], [2.85, 3.892, 18.082], [7.963, 5.086, 16.253], [9.539, 6.552, 18.066], [4.581, 7.475, 23.785], [6.343, 1.142, 18.251], [6.345, 2.506, 19.729], [2.827, 10.243, 22.038], [9.921, 8.953, 17.893], [4.536, 1.109, 20.112], [4.578, 6.108, 22.312], [1.097, 10.321, 18.452], [8.094, 3.613, 19.8], [6.254, 6.41, 18.132], [7.915, 10.454, 16.21], [6.867, 7.377, 15.947], [5.151, 7.311, 13.01], [9.967, 10.191, 14.882], [8.533, 5.113, 14.182], [2.506, 1.508, 15.943], [1.667, 5.902, 11.999], [2.458, 8.328, 15.726], [1.039, 8.867, 19.894], [7.795, 3.297, 13.228], [9.067, 7.852, 15.631], [6.117, 0.237, 15.028], [4.456, 0.357, 16.348], [5.448, 2.296, 12.565], [1.132, 3.657, 19.978], [0.848, 8.457, 12.061]]}, "structure_after_r2SCAN": {"cell_angstrom": [10.5, 10.5, 29.0], "elements": "O O Si O Si O Si O O O O Si O Si O O Si O O O O O O Si O O O O Si O O O Si Si Si O O Si O O Si O Si O O Si Si O O Si O Si Si O Si Si O O O O O O O O O O O Si O O Si Si Hf O O Hf O Hf Hf O O O O O O Hf O Hf O O O O O Hf Hf O Hf Hf O O Hf Hf O O Hf Hf Hf O O Hf O Hf O O O O O O Hf Hf O O O Hf O Hf O O O O O O O O O O O O Hf O O O Hf Hf O O O Ca Ca Ca Bi Ca O Bi O O O Bi O O O Bi", "tags": "111000110001001010101111110011110111101001001100010100001011100110110101222222112212222211212222122111211211212111222212121211211121111121121121111111111111111111", "positions_angstrom": [[6.967, 3.146, 10.536], [3.815, 7.113, 8.859], [1.387, 5.558, 10.428], [10.055, 2.446, 8.939], [4.059, 4.326, 5.989], [10.076, 6.903, 7.781], [2.598, 4.948, 13.003], [7.261, 0.712, 11.857], [9.13, 8.247, 5.903], [6.52, 6.773, 7.744], [8.006, 0.011, 5.835], [4.051, 8.318, 9.988], [5.602, 4.932, 5.924], [1.937, 6.441, 5.682], [1.172, 7.044, 9.709], [5.473, 0.71, 6.572], [10.082, 6.926, 16.433], [7.048, 4.171, 7.976], [6.295, 8.376, 17.628], [9.766, 10.467, 7.688], [9.01, 0.214, 10.083], [5.698, 8.241, 9.961], [3.459, 9.833, 9.588], [3.128, 0.943, 9.44], [5.209, 4.978, 9.567], [9.741, 6.917, 11.544], [3.003, 5.303, 5.143], [2.064, 6.485, 7.307], [8.392, 10.112, 11.482], [6.915, 5.818, 13.558], [2.692, 4.941, 9.762], [3.415, 5.934, 13.938], [3.913, 1.186, 6.416], [8.328, 7.172, 10.851], [6.758, 4.493, 9.639], [2.799, 1.699, 12.727], [1.023, 8.388, 13.828], [9.46, 9.825, 6.198], [7.498, 5.734, 10.518], [7.665, 1.368, 8.029], [1.809, 9.397, 5.939], [8.291, 7.791, 9.35], [6.841, 5.403, 6.921], [6.835, 9.361, 7.948], [7.726, 8.575, 11.587], [0.534, 2.666, 10.234], [6.793, 7.977, 8.803], [0.389, 10.054, 5.414], [3.007, 0.001, 5.706], [3.981, 2.477, 11.89], [3.948, 2.685, 5.697], [3.849, 5.455, 8.805], [1.074, 7.456, 8.142], [0.328, 6.162, 5.376], [9.141, 1.09, 8.704], [9.542, 6.713, 6.254], [0.789, 1.431, 14.374], [3.537, 4.511, 7.47], [4.12, 1.834, 10.39], [3.61, 4.056, 12.044], [0.4, 4.304, 10.222], [3.166, 1.264, 7.861], [1.465, 8.93, 7.502], [0.319, 2.349, 11.828], [3.54, 7.953, 11.438], [2.218, 7.992, 5.177], [9.647, 9.976, 12.496], [6.959, 2.332, 11.995], [8.254, 5.712, 6.141], [1.684, 1.544, 9.901], [6.946, 0.243, 7.078], [1.286, 2.296, 13.152], [9.836, 8.013, 23.01], [2.832, 1.515, 21.441], [8.081, 3.919, 23.437], [8.084, 0.105, 21.922], [9.83, 1.518, 21.438], [4.583, 0.105, 21.925], [4.577, 4.338, 18.212], [8.096, 0.387, 19.749], [2.832, 6.763, 21.425], [1.084, 9.157, 23.442], [2.903, 8.376, 17.74], [8.087, 9.162, 23.443], [9.834, 4.236, 21.622], [6.334, 8.014, 23.014], [6.332, 9.49, 21.633], [1.085, 5.351, 21.905], [9.849, 0.309, 17.827], [1.612, 3.829, 13.682], [4.58, 9.161, 23.448], [2.902, 5.584, 17.898], [9.839, 6.764, 21.422], [2.834, 2.769, 23.023], [6.333, 2.772, 23.018], [8.082, 1.476, 23.394], [2.833, 1.768, 19.373], [9.832, 2.77, 23.02], [9.835, 9.49, 21.626], [8.135, 8.178, 19.368], [4.613, 9.654, 18.042], [8.01, 4.276, 17.851], [4.585, 1.474, 23.398], [4.532, 2.928, 19.631], [6.346, 7.037, 19.262], [1.084, 0.104, 21.92], [9.823, 1.755, 19.284], [1.003, 5.58, 19.72], [1.084, 6.715, 23.381], [9.79, 7.008, 19.367], [1.084, 3.913, 23.438], [1.144, 4.307, 18.139], [6.223, 3.166, 17.767], [2.786, 0.413, 17.918], [6.334, 4.237, 21.617], [8.086, 6.721, 23.376], [6.329, 1.516, 21.438], [2.836, 4.234, 21.624], [2.874, 7.035, 19.298], [8.084, 5.354, 21.903], [9.931, 3.234, 17.752], [4.585, 3.918, 23.439], [8.108, 5.618, 19.659], [2.833, 8.012, 23.013], [1.073, 0.392, 19.782], [8.001, 9.705, 17.914], [1.079, 1.47, 23.395], [4.633, 5.618, 19.788], [4.62, 8.138, 19.537], [1.367, 9.704, 16.055], [6.336, 6.767, 21.424], [5.625, 8.282, 14.367], [1.097, 6.57, 16.047], [2.827, 3.094, 17.612], [7.96, 4.483, 15.901], [9.801, 5.778, 17.638], [4.587, 6.72, 23.376], [6.35, 0.412, 17.884], [6.348, 1.785, 19.335], [2.834, 9.488, 21.629], [9.937, 8.235, 17.468], [4.572, 0.382, 19.756], [4.584, 5.353, 21.903], [1.12, 9.618, 18.075], [8.092, 2.87, 19.424], [6.214, 5.693, 17.731], [7.914, 9.825, 15.863], [6.784, 6.815, 15.643], [5.207, 6.908, 12.68], [10.012, 10.052, 14.793], [8.638, 4.811, 13.914], [2.615, 1.118, 15.794], [1.65, 5.85, 11.993], [2.54, 7.917, 15.266], [1.049, 8.109, 19.49], [7.94, 2.938, 13.069], [9.011, 7.032, 15.29], [6.125, -0.284, 14.725], [4.46, -0.253, 16.031], [5.422, 2.29, 12.57], [1.131, 2.923, 19.577], [0.75, 8.536, 11.847]]}, "run_times": ["melt and quench of 2 cells with the learned potential PET-MAD, 64 runs (162 atoms): 3,067 to 6,773 s each on 4 vCPUs (AMD EPYC, Intel Xeon).", "r²SCAN relaxation, 128 runs (162 atoms): 112 to 903 s each on 16 vCPUs (AMD EPYC, Intel Xeon).", "HSE06 single point, 4 runs (162 atoms): 463 to 796 s each on 16 vCPUs (AMD EPYC)."]}